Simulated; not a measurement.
{"formula": "Rb2Pm2US6", "space_group": "C2/m", "property": "band gap", "method": {"name": "HSE06, without phonons or spin–orbit coupling", "program": "Our DFT code (and our DFT code for the ground state's spin–orbit coupling)", "known_error": "We have no test on such magnets, and in our tests on four magnetic dioxides of actinides HSE06 missed the measured gap by 0.3 eV on average."}, "notes": ["Whether the gap is direct is judged in the zone of the magnetic cell, which is twice as large as the crystal's primitive cell and folds its bands.", "Real 4f levels can lie within the gap, and absorb light below it.", "Spin–orbit coupling, which is left out, splits a partly filled f shell, and may change this gap markedly.", "The remaining notes are on the crystal's structure and ground state.", "Pm is calculated as trivalent, with its 4f electrons held in the core, so their moment and levels are left out. Its PAW file is pslibrary's, regenerated with an added f projector that was set by agreement with VASP.", "A partly filled 5f shell has several states in r²SCAN, and a calculation can end in one that is up to 0.1 eV per atom above the lowest, with another gap and another ranking of the magnetic orders.", "The ground state's moments on uranium are the spins alone, without the orbital moments that spin–orbit coupling brings. The real moments on uranium, and their order, may be quite different, or they may vanish.", "r²SCAN puts the filled 5f levels of uranium too high and the empty ones too low, so the real gap may be much wider than r²SCAN's.", "r²SCAN+rVV10 can choose the wrong magnetic order, or give one to a crystal that really has none."], "caution": "The crystal's structure or ground state is in some doubt; see the notes after the results.", "structure": {"cell": {"a": 7.139, "b": 12.251, "c": 8.083, "beta": 107.28}, "sites": [["Rb", "4g", 0, 0.1701, 0], ["Pm", "4h", 0, 0.3347, 0.5], ["U", "2c", 0, 0, 0.5], ["S", "4i", 0.2563, 0, 0.3078], ["S", "8j", 0.2257, 0.162, 0.6912]], "relaxed_in": "r²SCAN+rVV10", "starting_structure": "a calculated one from the Alexandria database"}, "values": {"band_gap_eV": 2.77, "gap_type": "direct", "least_direct_gap_eV": 2.77, "band_gap_with_spin_orbit_eV": null}, "ground_state": {"method": "r²SCAN+rVV10", "program": "Our DFT code, and our DFT code for spin–orbit coupling", "energy_above_hull_meV_per_atom": 21, "band_gap_eV": 0.94, "band_gap_with_spin_orbit_eV": 0.83, "magnetic_order_without_4f_moments": "antiferromagnetic", "kind_of_order_is_decided_in_this_method": false}, "notes_on_the_results": {"notes": ["HSE06 with spin–orbit coupling isn't set up here for magnets. The change that the coupling makes in r²SCAN+rVV10 would leave a gap of 2.66 eV, but what it does to this partly filled shell there needn't hold in HSE06.", "The remaining notes are on the crystal's structure and ground state.", "The magnetic order is undecided, since the lowest states are too close to rank with confidence.", "The earlier builds can't add it with PAW files that hold 4f electrons in the core. The runs started from the ground state's moments, but not from its filling of the f orbitals, and may have ended in another. The two runs' gaps are 0.88 eV with the coupling and 0.99 eV without it, and the gap that is given adds that change to the ground state's own. The run with the coupling was started afresh, and also from the state without it. The starts ended within 0.1 meV per atom of each other, and the first is given. The spins' common axis was held where it started, and another may be lower in energy."]}, "run_times": {"this_property": ["Our DFT code, HSE06 single point with band energies, 2 runs (22 atoms, 18 k-points, bands at 9 k-points, spin-polarised): 36 to 80 min each on 32 vCPUs (Intel Xeon).", "Our DFT code, PBEsol+U single point, 2 runs (22 atoms, 4 k-points, spin-polarised): 20 to 72 s each on 4 vCPUs (Intel Xeon).", "Our DFT code, PBEsol+U search for the lowest filling of the orbitals (22 atoms, 4 k-points, spin-polarised, light settings): 4.2 min on 4 vCPUs (Intel Xeon).", "Together these used 62 vCPU-hours."]}}